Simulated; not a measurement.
{"formula": "Hf5Mn4In", "space_group": "P4/mmm", "property": "altermagnetism and spin splitting", "method": {"name": "r²SCAN", "program": "dft", "known_error": "Its classing of a given order agreed with a second analysis for all 137 antiferromagnets in our tests, so it is as sure as the calculated order and structure."}, "notes": ["The values leave out spin–orbit coupling.", "The remaining notes are on the crystal's structure and ground state.", "r²SCAN can give a metal moments that are too large, or that the real one lacks, and can choose the wrong order.", "r²SCAN's large moments on Mn made several metals' volumes over 5% too large in our tests."], "caution": "The crystal's structure or ground state is in some doubt; see the notes after the results.", "values": {"is_altermagnet": false, "largest_spin_moment_within_a_sphere_μB": 3.44}, "structure": {"cell": {"a": 3.197, "c": 17.42}, "sites": [["Hf", "1a", 0, 0, 0], ["Hf", "2g", 0, 0, 0.2053], ["Hf", "2g", 0, 0, 0.379], ["Mn", "2h", 0.5, 0.5, 0.1045], ["Mn", "2h", 0.5, 0.5, 0.2965], ["In", "1d", 0.5, 0.5, 0.5]], "relaxed_in": "r²SCAN", "starting_structure": "a calculated one from the Alexandria database"}, "ground_state": {"method": "r²SCAN", "program": "dft", "energy_above_hull_meV_per_atom": 125, "magnetic_order": "antiferromagnetic", "kind_of_order_is_decided_in_this_method": false}, "notes_on_the_results": {"notes": ["In the calculated order, spins are parallel out to 13.67 Å, and opposed in all of the Mn1–Mn1 pairs at 13.78 Å and in none at 14.04 Å. That leaves out the Mn atoms with smaller moments. An element's sites are numbered as they come in the structure. The real crystal's pattern can be another.", "It isn't an altermagnet, since a translation takes one spin's atoms to the other's, which makes the two spins' bands the same at every k-point. None of the orders that were searched is one.", "The remaining notes are on the crystal's structure and ground state.", "The magnetic order is undecided, since the lowest states are too close to rank with confidence."]}}